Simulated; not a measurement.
{"formula": "RbTlBeF4", "space_group": "P2_1/m", "property": "refractive index and optical absorption", "method": {"name": "r²SCAN by independent particles, moved to HSE06's gap, without excitons, local fields, phonons or spin–orbit coupling", "program": "dft", "known_error": "In our tests on 54 crystals with direct gaps over 1.2 eV, it missed the refractive index measured below the gap by 3% on average, while Abbe numbers were about a quarter too high, and absorption near the edge was often only half the measured."}, "notes": ["If p, d or f levels of Tl form a band edge, spin–orbit coupling mixes them, which can brighten a weak or forbidden transition, though not one that parity forbids, and can shrink the spread between polarisations.", "The onsets share the error of HSE06's gap. In our tests on ten halides of Tl or Pb, HSE06 without spin–orbit coupling missed the measured gap by 0.3 eV on average, either way.", "In our tests on five halides of Tl or Pb, HSE06's gap with the coupling was 0.4 to 1.0 eV narrower than the measured one.", "Coordinates of k are in the reciprocal axes of the conventional cell.", "The remaining notes are on the crystal's structure and ground state.", "Without spin–orbit coupling, the gap in r²SCAN of a halide of Tl or Pb is typically about 10% too narrow.", "With spin–orbit coupling a gap in r²SCAN is usually too narrow, so it needn't be nearer the real one than the gap without."], "caution": "Some of these results are doubtful; see the notes after them.", "structure": {"cell": {"a": 5.767, "b": 5.709, "c": 7.965, "beta": 105.98}, "sites": [["Rb", "2e", 0.2146, 0.25, 0.0228], ["Tl", "2e", 0.297, 0.25, 0.5545], ["Be", "2e", 0.8081, 0.25, 0.2317], ["F", "2e", 0.6029, 0.25, 0.321], ["F", "2e", 0.7067, 0.25, 0.0298], ["F", "4f", 0.0269, 0.5309, 0.7135]], "relaxed_in": "r²SCAN", "starting_structure": "a calculated one from the Alexandria database"}, "values": {"refractive_index_at_long_wavelengths": 1.56, "electronic_permittivity": 2.45, "refractive_index_at_589_nm": 1.58, "refractive_index_at_589_nm_by_polarisation": {"at 48° from a": 1.58, "at 32° from c": 1.58, "along b": 1.59}, "birefringence_at_long_wavelengths": 0.009, "birefringence_at_589_nm": 0.011, "abbe_number": 41, "onset_of_direct_absorption_at_1_per_μm_eV": 6.17, "onset_above_band_gap_eV": 0.07, "onset_of_direct_absorption_at_10_per_μm_eV": 6.27, "direct_absorption_at_589_nm_per_μm": 0, "efficiency_of_an_ideal_solar_cell_0.5_μm_thick_by_direct_absorption_percent": 0.0}, "ground_state": {"method": "r²SCAN", "program": "dft", "energy_above_hull_meV_per_atom": 24, "magnetic_order": "none"}, "notes_on_the_results": {"notes": ["Every transition is moved up by 0.64 eV, which makes the least direct gap 6.14 eV, as in HSE06. The band gap in HSE06 is 6.10 eV, and without phonons nothing is absorbed between the two.", "The transition across r²SCAN's least direct gap, at a point near k = (0, 0.13, 0.5), is weak: its Kane energy 2|p|²/m is 0.44 eV, as a mean over polarisations. The first transition at that point whose mean Kane energy is 1 eV or more lies 0.56 eV higher.", "Some polarisation reaches 1 per μm at 6.14 eV, and at 6.55 eV all of them do, a spread of 0.41 eV. The first polarisation lies along b and the last perpendicular to the ab plane, 90° apart.", "Up to 13 eV, the mean ε₂, smoothed by 0.1 eV, has peaks of 3.3 at 7.4 eV and 1.6 at 8.9 eV.", "Spin–orbit coupling, which is left out, narrows the least direct gap by 0.20 eV, and may move the onsets by as much."]}, "run_times": {"this_property": ["HSE06 single point with band energies (14 atoms, 24 k-points, bands at 6 k-points): 14 s on 16 vCPUs (Intel Xeon).", "r²SCAN single point with independent-particle optics (14 atoms, 72 k-points, 36-point k-mesh for the optics, 103 bands, k·p interpolation between the k-points): 56 s on 4 vCPUs (Intel Xeon).", "r²SCAN single point with independent-particle optics (14 atoms, 72 k-points, 1 k-point for the optics, 31 empty bands): 26 s on 4 vCPUs (Intel Xeon).", "Together these used 9.2 vCPU-minutes."]}}